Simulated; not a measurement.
{"formula": "Ca2P2S6", "space_group": "P2_1/c", "property": "Seebeck coefficient against doping and temperature", "of": {"carriers": "electrons"}, "method": {"name": "Boltzmann equation at a constant relaxation time, on r²SCAN's bands with spin–orbit coupling", "program": "The DFT code and BoltzTraP2 26.3.1", "known_error": "In our only tests with gaps over 1 eV in r²SCAN, on three oxides and TiCoSb, whose gaps reach 2.2 eV, it fell short of all 14 measured coefficients, typically by a third. Our checks add no k-points between the lines that a note describes, so a value can occasionally be off by several times what they show, above all where many bands cross near an edge, as in a supercell."}, "notes": ["Each mass is that of one parabolic band with as many electrons and the same conductivity or Seebeck coefficient.", "The values without an axis are for grains of all orientations side by side. In so low a symmetry the axes are the conductivity's principal ones, which are found anew at each doping and temperature.", "While one sign of carrier conducts, the coefficient depends on how the relaxation time changes with energy, and not on its length. The second set of values has scattering in proportion to the density of states, which in doped crystals missed measurements by more, nearly always falling short, and sometimes had the wrong sign.", "Doping only moves the Fermi level in the static crystal's bands, which is crude at 10²¹ per cm³. Phonon drag and polarons are left out, and whether the crystal can be so doped or so heated isn't calculated.", "The remaining notes are on the crystal's structure and ground state.", "The gap in r²SCAN is typically 20 to 30% too narrow, by our tests."], "caution": "Some of these results are doubtful; see the notes after them.", "values": {"net_doping_per_cm3": [1e+18, 1e+19, 1e+20, 1e+21], "seebeck_coefficient_microvolt_per_K": {"300 K": [-619, -422, -237, -101], "600 K": [-730, -532, -336, -154], "900 K": [-777, -579, -381, -189]}, "seebeck_coefficient_with_scattering_by_density_of_states_microvolt_per_K": {"300 K": [-534, -337, -149, -32], "600 K": [-643, -445, -251, -87], "900 K": [-709, -511, -315, -134]}, "seebeck_coefficient_by_axis_microvolt_per_K": {"best conducting": {"300 K": [-600, -403, -218, -99], "600 K": [-717, -519, -325, -147], "900 K": [-767, -568, -371, -178]}, "second": {"300 K": [-648, -450, -262, -89], "600 K": [-729, -531, -333, -141], "900 K": [-769, -570, -372, -178]}, "third": {"300 K": [-642, -445, -259, -125], "600 K": [-763, -565, -369, -185], "900 K": [-810, -611, -414, -220]}}, "conductivity_over_relaxation_time_1e18_per_ohm_m_s": {"300 K": [0.017, 0.17, 1.6, 13], "600 K": [0.013, 0.13, 1.2, 11], "900 K": [0.0097, 0.097, 0.96, 8.5]}, "conductivity_over_relaxation_time_by_axis_1e18_per_ohm_m_s": {"best conducting": {"300 K": [0.029, 0.29, 2.7, 19], "600 K": [0.019, 0.19, 1.8, 15], "900 K": [0.014, 0.14, 1.3, 12]}, "second": {"300 K": [0.014, 0.14, 1.4, 13], "600 K": [0.011, 0.11, 1.1, 9.4], "900 K": [0.0086, 0.086, 0.84, 7.3]}, "third": {"300 K": [0.0081, 0.081, 0.82, 7.9], "600 K": [0.0076, 0.076, 0.75, 7.2], "900 K": [0.0068, 0.068, 0.68, 6.5]}}, "fermi_level_above_the_conduction_band_bottom_eV": {"300 K": [-0.12, -0.06, 0.01, 0.11], "600 K": [-0.31, -0.19, -0.07, 0.08], "900 K": [-0.52, -0.35, -0.17, 0.03]}, "conductivity_mass_in_electron_masses": {"300 K": [1.7, 1.7, 1.7, 2.1], "600 K": [2.2, 2.2, 2.3, 2.7], "900 K": [2.9, 2.9, 3.0, 3.3]}, "seebeck_mass_in_electron_masses": {"300 K": [2.7, 2.7, 2.8, 3.6], "600 K": [3.1, 3.1, 3.2, 3.2], "900 K": [3.0, 3.0, 3.0, 2.9]}, "highest_power_factor_over_relaxation_time_1e10_W_per_m_K2_s": {"300 K": 14, "600 K": 25, "900 K": 30}, "doping_at_that_power_factor_per_cm3": {"300 K": 7e+20, "600 K": 8e+20, "900 K": 1e+21}, "seebeck_coefficient_at_that_power_factor_microvolt_per_K": {"300 K": -120, "600 K": -171, "900 K": -189}, "gap_of_these_bands_eV": 3.52}, "structure": {"cell": {"a": 6.575, "b": 7.316, "c": 11.135, "beta": 124.07}, "sites": [["Ca", "4e", 0.2134, 0.1193, 0.2525], ["P", "4e", 0.1351, 0.6087, 0.0659], ["S", "4e", 0.0797, 0.1937, 0.9324], ["S", "4e", 0.2748, 0.6933, 0.9531], ["S", "4e", 0.3832, 0.0067, 0.7592]], "relaxed_in": "r²SCAN", "starting_structure": "a calculated one from the Materials Project"}, "ground_state": {"method": "r²SCAN", "program": "dft", "energy_above_hull_meV_per_atom": 0, "magnetic_order": "none"}, "notes_on_the_results": {"notes": ["The bands have a gap of 3.52 eV, against a gap of 3.52 eV without spin–orbit coupling.", "Within 0.3 eV of their bottom, the conduction bands have minima at the zone-boundary point k = (0.5, 0, 0) (one valley), at a point near k = (0.35, 0.38, 0.05) (4 valleys, 0.06 eV higher), at the zone-boundary point k = (0.5, 0.5, 0) (one valley, 0.09 eV higher), at a point near k = (0.45, 0.42, −0.28) (2 valleys, 0.28 eV higher) and further off at other points. Here k is in the reciprocal axes of the conventional cell. Valleys with a barrier of under 15 meV between them count as one. Where two bands cross, the interpolation can make the crossing look like a valley.", "The sums count the calculated bands' states within 1.2 eV of the band edges, with BoltzTraP2's limit on the Fermi function's argument (fd._FD_XMAX) set to 60. For the second set, our script finds the mean squared velocity at each energy in bins of 0.005 meV, on up to eight randomly shifted k-meshes.", "BoltzTraP2 interpolated the bands from 595 k-points that symmetry leaves distinct, and misses further points near the edges by about 1 meV. The crystal's lattice planes lie up to 9.2 Å apart, so each k-point near a band edge was put on a line of 12 across the zone, at right angles to those planes. As a check, the sums were repeated with lines of half as many, and with a Fourier series that is smoother from one line to the next, each time with other random shifts. That changes the given tables of Seebeck coefficients and conductivities by 4% or less, with a coefficient's size taken as at least 86 μV/K and at most 500.", "The highest power factor is sought among the dopings of 10¹⁷ to 10²¹ per cm³ that give the coefficient the carriers' own sign, and leave the Fermi level within 0.5 eV of the gap. At 900 K it is still rising at one of those limits."]}, "run_times": {"this_property": ["r²SCAN+SOC single point with band energies, 5 runs (20 atoms, 24 k-points): from 29 s (bands at 24 k-points) to 6.3 min (bands at 195 k-points) on 16 vCPUs, summing to 13 min.", "BoltzTraP2, band interpolation and Boltzmann transport, 3 runs (20 atoms, 23 bands): from 19 s to 26 s (both of those: 595 irreducible k-points) on 4 vCPUs (AMD EPYC), summing to 70 s.", "BoltzTraP2, band interpolation and search for valleys (20 atoms, 23 bands, 211 irreducible k-points): 3 s on 4 vCPUs (AMD EPYC).", "Together these used 3.6 vCPU-hours."]}}